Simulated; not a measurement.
{"formula": "SrCo12B6", "space_group": "R-3m", "property": "relaxed structure and formation energy", "method": {"name": "r²SCAN", "program": "dft", "known_error": "On magnetic metals in our tests, it missed measured formation enthalpies by 0.08 eV per atom and volumes by 2% on average. Its competing phases and elements may have used any of our builds. Put on one zero, their energies agreed within 0.13 meV per atom in nine of ten, but about one magnetic run in fifty ended in another state."}, "notes": ["A learned potential took the relaxation's first steps, and DFT finished it. No distortion of lower symmetry was looked for, except any that an order of spins or orbitals brings, so the crystal may be unstable against one.", "The hull is built from a list of measured and predicted phases of these elements, in the same method. Most of those were relaxed by a learned potential and then loosely by DFT, which in a few left the potential's cell as it was.", "In our tests the cohesive energies of 22 transition metals missed by 0.4 eV per atom on average, and a compound carries its elements' errors in proportion.", "The states at the Fermi level are averaged over about 0.1 eV.", "A label such as Co1 counts that element's sites, in the structure's order.", "Our list of phases has no other structure of this formula, so none was compared.", "r²SCAN puts the magnetic metals Cr, Fe and Co too low in energy beside many of their compounds, so one that has been made can seem unstable, most of all where that element is among its competing phases. In our tests, the formation energies of CoSb, Co₂P, Zr₂Co, HfCo₂, FeGe, FeSi and Cr₃Si lay about 0.1 to 0.2 eV per atom above measured ones, but those of Pt's alloys with Cr or Fe (CrPt₃, FePt, FePt₃ and Fe₃Pt) lay about as far below.", "r²SCAN can give a metal moments that are too large, or that the real one lacks, and can choose the wrong order."], "values": {"formation_energy_eV_per_atom": -0.174, "energy_above_hull_meV_per_atom": 22, "cohesive_energy_eV_per_atom": 5.21, "band_gap_eV": 0.0, "states_at_fermi_level_per_eV_per_atom": 0.47, "unenhanced_sommerfeld_coefficient_mJ_per_K2_per_mol_of_atoms": 1.12, "density_g_per_cm3": 7.5, "volume_Å3_per_atom": 10.02, "magnetic_order": "ferromagnetic", "kind_of_order_is_decided_in_this_method": true, "net_moment_μB_per_formula_unit": 10.26, "dimensions_of_bonding": 3, "is_polar": false, "nearest_neighbours_Å": {"Co–B": 2.03, "Sr–B": 3.06}, "neighbours": {"Sr": "6 B at 3.06 Å and 18 Co (6 at 3.15 and 12 at 3.24 Å) [6 more B at 3.69 Å]", "Co1": "4 B (2 at 2.03 and 2 at 2.04 Å), 7 Co at 2.47 to 2.54 Å and 2 Sr at 3.24 Å", "Co2": "3 B (1 at 2.07 and 2 at 2.10 Å), 9 Co at 2.43 to 2.61 Å and 1 Sr at 3.15 Å", "B": "7 Co at 2.03 to 2.10 Å and 1 Sr at 3.06 Å [BCo₇Sr square antiprism]"}, "lowest_mixture_of_other_formulas": [{"formula": "CoB", "space_group": "Pnma", "share_of_atoms": 0.421, "formation_energy_eV_per_atom": -0.287, "structure_is_from": "the Materials Project"}, {"formula": "Co", "share_of_atoms": 0.316}, {"formula": "SrCo2B2", "space_group": "I4/mmm", "share_of_atoms": 0.263, "formation_energy_eV_per_atom": -0.286, "structure_is_from": "Alexandria"}], "energy_above_that_mixture_meV_per_atom": 22}, "structure": {"cell": {"a": 9.418, "c": 7.434}, "sites": [["Sr", "3a", 0, 0, 0], ["Co", "18g", 0.3669, 0, 0.5], ["Co", "18h", 0.0924, 0.9076, 0.3722], ["B", "18h", 0.1471, 0.8529, 0.6234]], "relaxed_in": "r²SCAN", "before_relaxation": {"source": "a calculated one from the Alexandria database", "space_group": "R-3m", "cell": {"a": 9.452, "c": 7.474}, "sites": [["Sr", "3a", 0, 0, 0], ["Co", "18g", 0.3666, 0, 0.5], ["Co", "18h", 0.0913, 0.9087, 0.3705], ["B", "18h", 0.1465, 0.8535, 0.6224]]}}, "notes_on_the_results": {"notes": ["The formation energy is relative to fcc Sr (ferromagnetic in r²SCAN, unlike the real metal; the moments lower that metal by about 8 meV per Sr atom), ferromagnetic fcc Co (lower in r²SCAN than its usual form) and α-rhombohedral B.", "The relaxed crystal is itself among the listed phases, one built by analogy with a form of SrNi₁₂B₆."]}, "run_times": {"relaxation_and_ground_state": ["The learned potential PET-OMat, first guess at the structure, which DFT may not use (19 atoms): 9 s on 4 vCPUs (AMD EPYC).", "r²SCAN single point, 3 runs (19 atoms): from 13 s (54 k-points, spin-polarised) to 19 s (176 k-points, spin-polarised, light settings) on 4 vCPUs (AMD EPYC), summing to 47 s.", "r²SCAN single point, 14 runs (spin-polarised): from 9 s (19 atoms, 6×6×6 k-mesh, light settings) to 5.5 min (76 atoms, 256 k-points) on 16 vCPUs (AMD EPYC), summing to 14 min.", "r²SCAN relaxation, 4 runs (spin-polarised): from 25 s (19 atoms, 208 k-points, 5 steps) to 3.3 min (76 atoms, 50 k-points, 8 steps) on 16 vCPUs (AMD EPYC), summing to 5.3 min.", "r²SCAN single point (19 atoms, 176 k-points, spin-polarised, light settings): 85 s on 4 vCPUs (AMD EPYC).", "r²SCAN single point (19 atoms, 176 k-points, spin-polarised, light settings): 4.3 min on 16 vCPUs (AMD EPYC).", "r²SCAN single point with band energies (19 atoms, 1,024 k-points, bands at 164 k-points, spin-polarised): 70 s on 16 vCPUs (AMD EPYC).", "Together these used 6.8 vCPU-hours."]}}